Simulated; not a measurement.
{"formula": "Tl2PbNiF6", "space_group": "Pmmn", "property": "orbital make-up of the electronic states", "method": {"name": "r²SCAN+U (U = 2.4 eV on Ni), with Löwdin's projections of the states", "program": "our DFT code", "known_error": "In our tests on eleven compounds of Cr to Ni, VASP's U, which acts on other orbitals than our DFT code's, gave the d states 1 to 9 points more of the valence edge, in one made the lowest empty state another band's, and moved the d states' centre up by up to 0.4 eV and the anion's p down by up to 0.6 in the five where those were compared, while another choice of orbitals often changes a share by 10 to 60% of itself."}, "notes": ["Our DFT code projects the states on free atoms' orbitals, made orthogonal by Löwdin's method, and our own script averages over energy, so counts and shares are approximate.", "A shell's centre is the mean energy of the middle 80% of its filled states, over all its element's atoms, and its marks are the means around their 10% and 90% points. Its count includes its share of the bonds, so a formally empty shell has one too.", "What a shell has below the lowest energy that is counted, as in the 2s bands of N, O and F, is left out, so its count can be short.", "Energies are from the valence-band top, and states are counted down to −12 eV, or −17 for Tl 6s and Pb 6s. A shell may have gaps between its marks, so its centre is a mean and needn't be a level. Weight in a distant band can pull a mark far out, and the centre too.", "The U lowers the filled states of the shell that it acts on and raises the empty ones, so these figures depend on its size.", "The shares of the highest filled and the lowest empty state are means over any states that are degenerate with them. Those within 0.3 eV can differ, since a flatter band nearby can outweigh that state.", "The rest of the states lies in shells that aren't named, such as most elements' outer s, or in no orbital, as between the atoms. Most metals' empty p shells aren't projected on, so their neighbours' counts and shares take in part of that weight.", "These states are calculated without spin–orbit coupling, which would split Pb 6p and Tl 6p.", "The remaining notes are on the crystal's structure and ground state.", "In our tests on five chlorides and bromides, the gap in r²SCAN with a U was up to 1.5 eV too narrow. We have tested no fluoride, whose gap may be several eV too narrow.", "With spin–orbit coupling a gap in r²SCAN+U is usually too narrow, so it needn't be nearer the real one than the gap without.", "r²SCAN+U can choose the wrong magnetic order, or give one to a crystal that really has none."], "caution": "The crystal's structure or ground state is in some doubt; see the notes after the results.", "structure": {"origin_choice": 2, "cell": {"a": 5.999, "b": 8.748, "c": 6.554}, "sites": [["Tl", "4e", 0.25, 0.0229, 0.2112], ["Pb", "2a", 0.25, 0.25, 0.7117], ["Ni", "2b", 0.25, 0.75, 0.7807], ["F", "4e", 0.25, 0.5198, 0.7965], ["F", "4f", 0.5043, 0.25, 0.0059], ["F", "4f", 0.5093, 0.25, 0.4289]], "relaxed_in": "r²SCAN+U (U = 2.4 eV on Ni)", "starting_structure": "a calculated one from the Alexandria database"}, "values": {"filled_shells": {"Tl 6s": {"electrons_per_atom": 1.9, "centre_eV": -2.65, "lower_mark_eV": -4.9, "upper_mark_eV": -0.8}, "Tl 6p": {"electrons_per_atom": 0.5, "centre_eV": -3.33, "lower_mark_eV": -5.5, "upper_mark_eV": -1.2}, "Pb 6s": {"electrons_per_atom": 1.8, "centre_eV": -4.89, "lower_mark_eV": -7.2, "upper_mark_eV": -0.4}, "Pb 6p": {"electrons_per_atom": 0.7, "centre_eV": -4.09, "lower_mark_eV": -5.2, "upper_mark_eV": -1.9}, "Ni 3d": {"electrons_per_atom": 8.1, "centre_eV": -1.96, "lower_mark_eV": -4.9, "upper_mark_eV": -0.5}, "F 2p": {"electrons_per_atom": 5.7, "centre_eV": -3.08, "lower_mark_eV": -4.9, "upper_mark_eV": -1.4}}, "shares_within_0.3_eV_of_the_valence_band_top_percent": {"F 2p": 54, "Ni 3d": 22, "Pb 6s": 19, "Tl 6s": 1, "Pb 6p": 1, "Tl 6p": 1, "the rest": 1}, "shares_within_0.3_eV_of_the_conduction_band_bottom_percent": {"Tl 6p": 47, "Pb 6p": 26, "F 2p": 8, "Ni 3d": 6, "Tl 6s": 2, "the rest": 10}, "shares_of_the_highest_filled_state_percent": {"F 2p": 57, "Pb 6s": 20, "Ni 3d": 20, "Pb 6p": 1, "Tl 6p": 1, "the rest": 1}, "shares_of_the_lowest_empty_state_percent": {"Tl 6p": 49, "Pb 6p": 25, "F 2p": 8, "Ni 3d": 7, "the rest": 10}}, "ground_state": {"method": "r²SCAN+U", "program": "our DFT code", "energy_above_hull_meV_per_atom": 36, "magnetic_order": "antiferromagnetic"}, "notes_on_the_results": {"notes": ["The remaining notes are on the crystal's structure and ground state.", "The ground state's band edges weren't searched for again with spin–orbit coupling, so its gap with that may be too wide."]}, "run_times": {"this_property": ["Our DFT code, r²SCAN+U single point with density of states (40 atoms, 45 k-points, 350-point k-mesh for the density of states, spin-polarised): 6.9 min on 16 vCPUs (Intel Xeon)."]}}